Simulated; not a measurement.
{"formula": "KPbO2", "space_group": "P-1", "property": "orbital make-up of the electronic states", "method": {"name": "r²SCAN, with Löwdin's projections of the states", "program": "our DFT code", "known_error": "In our tests on 61 crystals, our DFT code and VASP agreed within 0.05 eV on a centre and 1 point on a share nine times in ten, but another choice of orbitals often changes a share by 10 to 60% of itself, and typically moves a centre by 0.1 eV, or by 0.3 for an early metal's d and 0.7 for a metal's p."}, "notes": ["Our DFT code projects the states on free atoms' orbitals, made orthogonal by Löwdin's method, and our own script averages over energy, so counts and shares are approximate.", "A shell's centre is the mean energy of the middle 80% of its filled states, over all its element's atoms, and its marks are the means around their 10% and 90% points. Its count includes its share of the bonds, so a formally empty shell has one too.", "What a shell has below the lowest energy that is counted, as in the 2s bands of N, O and F, is left out, so its count can be short.", "Energies are from the valence-band top, and states are counted down to −12 eV, or −17 for K 3p and Pb 6s. A shell may have gaps between its marks, so its centre is a mean and needn't be a level. Weight in a distant band can pull a mark far out, and the centre too.", "The shares of the highest filled and the lowest empty state are means over any states that are degenerate with them. Those within 0.3 eV can differ, since a flatter band nearby can outweigh that state.", "The rest of the states lies in shells that aren't named, such as most elements' outer s, or in no orbital, as between the atoms. Most metals' empty p shells aren't projected on, so their neighbours' counts and shares take in part of that weight.", "These states are calculated without spin–orbit coupling, which would split Pb 6p.", "The remaining notes are on the crystal's structure and ground state.", "A measured crystal that otherwise matches it is reported with a distortion to a lower symmetry, which the calculated one lacks.", "The gap in r²SCAN is typically 20 to 30% too narrow, by our tests."], "values": {"filled_shells": {"K 3p": {"electrons_per_atom": 6.0, "centre_eV": -12.41, "lower_mark_eV": -12.7, "upper_mark_eV": -12.1}, "Pb 6s": {"electrons_per_atom": 1.3, "centre_eV": -6.42, "lower_mark_eV": -7.4, "upper_mark_eV": -1.8}, "Pb 6p": {"electrons_per_atom": 1.1, "centre_eV": -2.61, "lower_mark_eV": -3.7, "upper_mark_eV": -0.9}, "O 2p": {"electrons_per_atom": 5.0, "centre_eV": -1.76, "lower_mark_eV": -4.4, "upper_mark_eV": -0.7}}, "shares_within_0.3_eV_of_the_valence_band_top_percent": {"O 2p": 73, "Pb 6s": 15, "Pb 6p": 9, "the rest": 3}, "shares_within_0.3_eV_of_the_conduction_band_bottom_percent": {"O 2p": 49, "Pb 6s": 28, "Pb 6p": 8, "the rest": 14}, "shares_of_the_highest_filled_state_percent": {"O 2p": 74, "Pb 6s": 16, "Pb 6p": 8, "the rest": 2}, "shares_of_the_lowest_empty_state_percent": {"O 2p": 48, "Pb 6s": 24, "Pb 6p": 6, "the rest": 22}}, "structure": {"cell": {"a": 6.463, "b": 6.992, "c": 7.503, "alpha": 117.31, "beta": 94.05, "gamma": 104.98}, "sites": [["K", "2i", 0.0231, 0.2467, 0.2468], ["K", "2i", 0.4682, 0.7486, 0.4943], ["Pb", "2i", 0.0616, 0.2676, 0.7564], ["Pb", "2i", 0.4912, 0.7593, 0.999], ["O", "2i", 0.2768, 0.5277, 0.6971], ["O", "2i", 0.2857, 0.4761, 0.0667], ["O", "2i", 0.2896, 0.0692, 0.7066], ["O", "2i", 0.3116, 0.0091, 0.0972]], "relaxed_in": "r²SCAN", "starting_structure": "a measured one from the Crystallography Open Database"}, "ground_state": {"method": "r²SCAN", "program": "our DFT code", "energy_above_hull_meV_per_atom": 0, "magnetic_order": "none"}, "notes_on_the_results": {"notes": ["The highest energy at which K 3p holds most of the states is −12.03 eV, and the next band begins 4.45 eV above that.", "The remaining notes are on the crystal's structure and ground state.", "The crystal's relaxation began in space group P-1 with 32 atoms in the primitive cell, and ended within 0.03 Å of a smaller cell in that group."]}, "run_times": {"this_property": ["Our DFT code, r²SCAN single point with density of states (16 atoms, 80 k-points, 810-point k-mesh for the density of states): 56 s on 16 vCPUs (AMD EPYC)."]}}